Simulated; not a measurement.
{"formula": "KLi4NbO5", "space_group": "P-1", "property": "point defect", "of": {"defect": "Nb on Li's site", "site": ["Li", "2i", 0.3859, 0.6637, 0.1142]}, "method": {"name": "r²SCAN supercell at one k-point, searched from several starting structures in PBEsol, relaxed in VASP, given its energies by single points in our DFT code, corrected for its size, and set against HSE06's band edges", "program": "VASP 6.6.1 for the supercells' structures, with our DFT code for their energies, our DFT code for the band edges and the permittivity, and pydefect 0.10.1 for the correction", "known_error": "This sort of defect wasn't checked systematically, but donors' levels deeper than 0.1 eV were 0.4 eV from measured ones on average, and anion vacancies' 0.6 eV; formation energies were 0.5 eV off for Schottky and Frenkel pairs, nearly all in halides, and a like calculation of neutral oxygen vacancies was 0.8 eV off. All those tests but the oxygen vacancies' had VASP's energies for the supercells, and not our DFT code's. The cells weren't relaxed again in our DFT code, which would usually change the energies only slightly. A capture's relaxation and emission peak are more sensitive to that."}, "notes": ["The remaining notes are on the crystal's structure and ground state.", "In a wide-gap oxide of Ti, V, Nb, Ta, Mo or W, the gap in r²SCAN is typically 0 to 15% below the measured edge of absorption, by our tests."], "caution": "Some of these results are doubtful; see the notes after them.", "values": {"host_band_gap_eV": 5.59, "stable_charges": [4, 3, 1, 0, -1, -2], "further_charges_may_be_stable": true, "transition_levels": [{"charges": "+4/+3", "above_valence_band_eV": 3.2, "below_conduction_band_eV": 2.39}, {"charges": "+3/+1", "above_valence_band_eV": 3.52, "below_conduction_band_eV": 2.08}, {"charges": "+1/0", "above_valence_band_eV": 4.11, "below_conduction_band_eV": 1.48}, {"charges": "0/-1", "above_valence_band_eV": 4.62, "below_conduction_band_eV": 0.98}, {"charges": "-1/-2", "above_valence_band_eV": 5.18, "below_conduction_band_eV": 0.42}], "formation_energy_with_fermi_level_at_valence_band_top_eV": {"+4": null, "+3": -6.64, "+2": -3.09, "+1": 0.4, "0": 4.51, "-1": 9.12, "-2": 14.3, "-3": 20.02}, "formation_energy_with_fermi_level_in_mid_gap_eV": null, "growth_for_these_energies": {"favours_the_defect": "most", "chemical_potentials_from_elements_at_0_K_eV": {"Nb": -0.27, "Li": -0.62}, "in_equilibrium_with": ["elemental K", "solid LiNbO₂ from the Materials Project"]}, "opposite_growth": {"chemical_potentials_from_elements_at_0_K_eV": {"Nb": -9.54, "Li": -2.46}, "in_equilibrium_with": ["O₂ gas at 1000 K and 1 bar", "solid K₃NbO₄ (structure by analogy)", "solid KLi₆NbO₆ from OQMD"], "adds_to_formation_energy_eV": 7.43}, "unpaired_electrons": {"+4": 0, "+3": 1, "+1": 1, "0": null, "-1": null, "-2": 2}}, "structure": {"cell": {"a": 5.774, "b": 5.886, "c": 8.212, "alpha": 88.22, "beta": 79.08, "gamma": 60.74}, "sites": [["K", "2i", 0.1139, 0.237, 0.0829], ["Li", "2i", 0.0952, 0.6107, 0.4159], ["Li", "2i", 0.1603, -0.0018, 0.3788], ["Li", "2i", 0.3859, 0.6637, 0.1142], ["Li", "2i", 0.4079, 0.3956, 0.602], ["Nb", "2i", 0.3558, 0.9396, 0.6988], ["O", "2i", 0.0221, 0.8158, 0.2257], ["O", "2i", 0.2408, 0.7562, 0.553], ["O", "2i", 0.2799, 0.2351, 0.4659], ["O", "2i", 0.424, 0.7125, 0.869], ["O", "2i", 0.474, 0.1649, 0.7785]], "relaxed_in": "r²SCAN", "starting_structure": "a calculated one from the Materials Project"}, "ground_state": {"method": "r²SCAN", "program": "our DFT code", "energy_above_hull_meV_per_atom": 0, "magnetic_order": "none"}, "notes_on_the_results": {"notes": ["Charges from +4 to −4 were calculated, in a supercell of 88 atoms whose images lie 10.3 Å apart. There, at one mean-value k-point, away from Γ, VASP relaxed 41 defect structures with PBEsol, and then, with r²SCAN, the best at each charge that the defect held. A relaxation stops, often at its first step in the second functional, once it is predicted to gain under 4 meV more in the first or 8 meV in the second, and that gain is counted. One that runs out of steps may have up to 50 meV left. The size correction (after Kumagai and Oba) uses a static permittivity of 9.7 to 13.5 by axis. Of three sites it is on the one that is lowest at a charge of +4, by 0.67 and 1.19 eV in PBEsol. Its other charges were started only there, and on another site its levels may differ. Of the four sites that Li has, only three were calculated.", "Aligned by the mean electrostatic potential, HSE06's valence-band top lies 0.75 eV below r²SCAN's, and its conduction-band bottom 0.38 eV above r²SCAN's, whose gap is 4.46 eV with the supercell's settings. Unless it is said below, a deep level stays put while those edges move, so its depth changes by that edge's shift.", "The formation energies and levels are from single points in our DFT code with r²SCAN, at the same k-point, on the structures that VASP relaxed: the perfect cell's and the defect's at charges of +4, +3, +2, +1, 0, −1, −2, −3 and −4. The elements' energies are our DFT code's too, as the chemical potentials are. The structures, the spins, the orbitals that decide which states count and the relaxation that follows a capture are VASP's. So are r²SCAN's own gap and band edges above, and the energy by which the perfect crystal traps a carrier, which therefore compares only roughly with the energies here.", "The level (+3/+1) takes more than one electron at once, but there the charge +2 lies 0.04 eV higher, so near that a negative U isn't shown.", "At a charge of +4, it has 4 O at 1.86 Å, where Li had 4 O at 1.88 to 2.01 Å. At a charge of +3, with one unpaired electron and 77% of the atoms' spin on one Nb, it has 4 O at 1.91 to 1.94 Å, where Li had 4 O at 1.88 to 2.01 Å. At a charge of +1, with one unpaired electron and 76% of the atoms' spin on one Nb, it has 4 O at 1.92 to 2.21 Å, where Li had 4 O at 1.88 to 2.01 Å, and lies 0.4 Å off the site. At a charge of 0, with two unpaired electrons and 69% of the atoms' spin on one Nb, it has 4 O at 1.96 to 2.22 Å, where Li had 4 O at 1.88 to 2.01 Å, and lies 0.4 Å off the site. At a charge of −1, with one unpaired electron and 52% of the atoms' spin on one Nb, it has 4 O at 1.91 to 2.31 Å, where Li had 4 O at 1.88 to 2.01 Å, and lies 0.5 Å off the site, and one O atom has moved 0.7 Å off its site.", "Where Nb has a partly filled d or f shell, its levels are less sure, since r²SCAN misplaces such a shell. The spin isn't settled, since with no unpaired electrons the charge of 0 lies only about 0.01 eV higher than with two; and with three unpaired electrons the charge of −1 lies only about 0.02 eV higher than with one.", "These numbers aren't settled, and are only for information. With the Fermi level at the valence-band top, the formation energy came out at 26.92 eV at a charge of −4.", "O₂ is taken as no richer than at 1000 K and 1 bar, and all else is at 0 K. With the Fermi level near enough to the valence-band top its energy is below zero, so it would form until it had pushed the Fermi level back.", "The size correction reaches 2.5 eV, so the energy at a charge of +4 and +3 is less sure. By this method, the last electron at a charge of −1 and −2 is bound hardly more deeply, if at all, than one that traps itself in the perfect crystal, which gains 0.87 eV with its self-interaction avoided. So it may belong or pass to the host, and those charges may not be stable. Its structure at a charge of −2 isn't described here, and may differ by bonds that are broken or made. Each charge's spin was chosen at a k-point that splits degenerate levels, and in PBEsol unless another came close there, so a higher one may be the true one. Only the nearest neighbours are listed, so longer bonds may be left out. In such a compound of Nb, HSE06's gap may be too wide as well as too narrow, and the levels' depths err with it. The edges' error also passes into the formation energies of charged states, and of those with a shallow or localised carrier.", "At one or more charges, the potentials at the distant atoms, on which the correction for the supercell's size is aligned, disagree among themselves. So that correction is unusually uncertain there, and the values that it's likeliest to spoil aren't given."]}, "run_times": {"this_property": ["Our DFT code, r²SCAN single point (22 atoms, 48 k-points): 10 s on 4 vCPUs (AMD EPYC).", "Our DFT code, HSE06 single point with band energies (22 atoms, 24 k-points, bands at 5 k-points): 2.1 min on 16 vCPUs (AMD EPYC).", "Our DFT code, r²SCAN single point with band energies (22 atoms, 75 k-points, bands at 4 k-points): 7 s on 16 vCPUs (AMD EPYC).", "Our DFT code, r²SCAN DFPT Γ-point phonons, permittivity and Born charges with their ground state (22 atoms, 48 k-points, further k-points of its own for the field's response): 42 s on 16 vCPUs (AMD EPYC).", "pydefect, finite-size charge corrections, 48 runs: 2 to 3 s each on 4 vCPUs (AMD EPYC), summing to 1.8 min.", "Our DFT code, r²SCAN single point, 10 runs (88 atoms, 1 k-point): from 48 s (charged cell) to 2.5 min (spin-polarised) on 4 vCPUs (Intel Xeon), summing to 18 min.", "Its runs, timed or not, include those on the perfect crystal, and any on an element, but not those behind its hull of competing phases."]}}